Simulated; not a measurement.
{"formula": "La4RuAu", "space_group": "C2/c", "property": "magnetic moments under pressure", "method": {"name": "r²SCAN, from cells of slightly less and more volume with the shape and atoms relaxed, at 0 K", "program": "dft", "known_error": "In our tests of r²SCAN on three strongly magnetic metals, the net moment's fall with pressure was within 12% of the measured one in two of them, but three times too small in YFe₂, and in 29 crystals whose d ln m/d ln V was 1 or more, another meta-GGA found no magnetic order in half, and typically differed by a factor of two in the rest."}, "notes": ["The values leave out spin–orbit coupling."], "caution": "Some of these results are doubtful; see the notes after them.", "structure": {"cell": {"a": 8.758, "b": 12.897, "c": 6.548, "beta": 104.07}, "sites": [["La", "8f", 0.1075, 0.1646, 0.0282], ["La", "8f", 0.1959, 0.4181, 0.4277], ["Ru", "4e", 0, 0.9995, 0.25], ["Au", "4e", 0, 0.6259, 0.25]], "relaxed_in": "r²SCAN", "starting_structure": "a calculated one from the Alexandria database"}, "values": {"log_moment_slope_with_log_volume": null, "hydrostatic_bulk_modulus_GPa": 39.1}, "ground_state": {"method": "r²SCAN", "program": "dft", "energy_above_hull_meV_per_atom": 42, "magnetic_order": "ferromagnetic", "kind_of_order_is_decided_in_this_method": false}, "notes_on_the_results": {"notes": ["With 2% less and more volume (steps of 0.02 in ln V), and the shape and atoms relaxed, in the same magnetic order, the pressure changes by +0.80 and −0.76 GPa, which is a bulk modulus of 39.1 GPa. Each 1% of volume changes a by 0.26%, b by 0.23% and c by 0.45%, and the angles too.", "The integral of the spin density's size, which is 0.09 μB per atom, changes by −2.04% when squeezed and by −0.63% when stretched. Those make no single slope, as where the spin state changes. The squeezed side alone gives a d ln m/d ln V of 1.02 and the stretched side −0.32, and neither counts as a result.", "The remaining notes are on the crystal's structure and ground state.", "The magnetic order is undecided, since the lowest states are too close to rank with confidence. DFT often gives a metal weak moments that the real one lacks, so this one's may not be real."]}, "run_times": {"this_property": ["r²SCAN relaxation in a fixed cell, 9 runs (12 atoms, 270 k-points, spin-polarised): from 1.9 min (1 step) to 12 min (5 steps) on 16 vCPUs, summing to 57 min."]}}